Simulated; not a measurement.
{"formula": "PuH2Br", "space_group": "R-3m", "property": "effective masses", "method": {"name": "r²SCAN+rVV10 without spin–orbit coupling or phonons, as the bare bands' conductivity masses, averaged over each edge's carriers at 300 K", "program": "The DFT code and BoltzTraP2 26.3.1"}, "notes": ["A carrier's mass is the harmonic mean over directions.", "The distance to the next band is the least at one k-point, among the states within 0.1 eV of the edge.", "The masses are averaged over magnetic domains.", "The moments are held in their order, which a real crystal may have lost at 300 K. Another order, even of nearly the same energy, can halve or double a heavy mass.", "Values are capped at 50 mₑ. A heavier mass is only rough, and the interpolation's noise can make it far too light.", "In reality an actinide's 5f bands are much changed by spin–orbit coupling and by correlation, which are left out, so the figures for any edge that is made of them are only a rough guide.", "The remaining notes are on the crystal's structure and ground state.", "A partly filled 5f shell has several states in r²SCAN, and a calculation can end in one that is up to 0.1 eV per atom above the lowest, with another gap and another ranking of the magnetic orders.", "r²SCAN puts the filled 5f levels of plutonium too high and the empty ones too low, so the real gap may be much wider than r²SCAN's.", "The ground state's two gaps alone don't show whether spin–orbit coupling has inverted the bands.", "With spin–orbit coupling a gap in r²SCAN+rVV10 is usually too narrow, unless the bands are inverted, so it needn't be nearer the real one than the gap without.", "r²SCAN+rVV10 can choose the wrong magnetic order, or give one to a crystal that really has none."], "caution": "Some of these results are doubtful; see the notes after them.", "values": {"electron_mass_mₑ": 21, "electron_masses_by_direction_mₑ": {"in the ab plane": 16, "along c": "over 50"}, "electron_density_of_states_mass_mₑ": 17, "effective_density_of_conduction_states_at_300_K_per_cm3": 1.7e+21, "distance_to_the_next_conduction_band_of_its_spin_eV": 0.0, "hole_mass_mₑ": 48, "hole_masses_by_direction_mₑ": {"in the ab plane": 38, "along c": "over 50"}, "hole_density_of_states_mass_mₑ": 28, "effective_density_of_valence_states_at_300_K_per_cm3": 3.7e+21, "distance_to_the_next_valence_band_of_its_spin_eV": 0.01}, "structure": {"cell": {"a": 3.842, "c": 31.096}, "sites": [["Pu", "6c", 0, 0, 0.1141], ["H", "6c", 0, 0, 0.1877], ["H", "6c", 0, 0, 0.4544], ["Br", "6c", 0, 0, 0.283]], "relaxed_in": "r²SCAN+rVV10", "starting_structure": "a calculated one, made by putting other elements into a structure from the Materials Project or the Crystallography Open Database and relaxing it with the learned potential PET-OMat"}, "ground_state": {"method": "r²SCAN+rVV10", "program": "dft", "energy_above_hull_meV_per_atom": 0, "magnetic_order": "antiferromagnetic"}, "notes_on_the_results": {"notes": ["Spin–orbit coupling, which is left out, takes much of r²SCAN+rVV10's gap, so the real masses may be far from these, and even several times lighter.", "Electrons: 16.0 mₑ in the ab plane and 54 along c, with a harmonic mean of 20.9. Their density-of-states mass, with all bands and valleys, is 16.9 mₑ. At the edge's own wavevector, the next band of its spin lies 0.15 eV higher. Among the states within 0.1 eV of the edge, that vertical distance falls to zero.", "Holes: 38.2 mₑ in the ab plane and 97 along c, with a harmonic mean of 47.9. Their density-of-states mass, with all bands and valleys, is 28.0 mₑ. At the edge's own wavevector, the next band of its spin lies 0.08 eV lower. Among the states within 0.1 eV of the edge, that vertical distance falls to about 0.01 eV.", "The gap of these bands, 0.88 eV, is well under HSE06's, 3.15, so their edges may be other states than the real ones, or have other shapes.", "The magnetic cell is twice as large as the crystal's primitive cell. That folds the bands, so the next band can be the same one, brought from another wavevector.", "The remaining notes are on the crystal's structure and ground state.", "The ground state's moments on plutonium are the spins alone, without the orbital moments that spin–orbit coupling brings. The real moments on plutonium, and their order, may be quite different, or they may vanish.", "In its magnetic order, a distortion shifts atoms by up to 0.01 Å, which is averaged out in the structure that is given."], "on_the_method": {"known_error": "We have no test on magnets or on bands as narrow as its electrons' and holes', whose masses depend strongly on the functional, and whose real carriers often hop as small polarons."}}, "run_times": {"this_property": ["r²SCAN+rVV10 single point with band energies, 5 runs (16 atoms, 150 k-points, spin-polarised): from 48 s (bands at 1 k-point) to 2.0 min (bands at 320 k-points) on 16 vCPUs (Intel Xeon), summing to 6.9 min.", "BoltzTraP2, band interpolation and Boltzmann transport (16 atoms, 18 bands, 313 irreducible k-points): 7 s on 4 vCPUs (AMD EPYC).", "Together these used 1.8 vCPU-hours."]}}